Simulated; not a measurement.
{"formula": "NdPO4", "space_group": "P2_1/c", "property": "the elastic constants, and the bulk, shear and Young's moduli, in HSE06", "method": {"name": "small strains in HSE06, starting from the crystal as relaxed in HSE06", "program": "dft", "run_in": "HSE06", "as_run": ["The DFT code strained the relaxed crystal in HSE06. Its stresses are corrected for a coarse k-mesh by runs of r²SCAN."], "in_general": "The crystal is relaxed in HSE06, with D3 dispersion if its ground state is in HSE06+D3 or has layers, chains or molecules, and strained slightly along each independent direction, in its magnetic order. Each cell's atoms are relaxed on a coarse k-mesh, and r²SCAN's change of stress on a fine one corrects for that, except in magnetic, correlated or nearly gapless insulators. The moduli are Hill's means at 0 K. The DFT code relaxes the crystal and each strained cell's atoms, and gives the stresses. Our own scripts combine them and fit the constants.", "caveats": ["Our PAW files hold the 4f electrons of Nd in the core, as those of a trivalent ion, so its 4f moments and levels are left out unless a method treats that shell by name."]}, "notes": ["The DFT code strained the relaxed crystal in HSE06. Its stresses are corrected for a coarse k-mesh by runs of r²SCAN."], "values": {"bulk_modulus_in_HSE06_in_GPa": 121, "shear_modulus_in_HSE06_in_GPa": 60, "Young's_modulus_in_HSE06_in_GPa": 154}, "structure": {"cell": {"a": 6.408, "b": 6.99, "c": 8.14, "beta": 125.89}, "sites": [["Nd", "4e", 0.1868, 0.1567, 0.2841], ["P", "4e", 0.3079, 0.661, 0.1968], ["O", "4e", 0.1173, 0.6691, 0.6182], ["O", "4e", 0.1885, 0.5047, 0.2498], ["O", "4e", 0.3373, 0.602, 0.0295], ["O", "4e", 0.4166, 0.2112, 0.1257]], "relaxed_in": "HSE06", "starting_structure": "a measured one from the Crystallography Open Database"}, "notes_on_the_results": {"notes": ["Elastic constants in GPa (atoms relaxed under strains of about 1%, x along a and y in the plane of a and b): C₁₁ = 258, C₁₂ = 72.7, C₁₃ = 78.2, C₂₂ = 220, C₂₃ = 74.8, C₃₃ = 181, C₄₄ = 56.7, C₅₅ = 53.5, C₆₆ = 54.2, C₁₅ = −0.4, C₂₅ = −18.1, C₃₅ = −14.8, C₄₆ = −12.6.", "A polycrystal, by Hill's mean: bulk modulus 121 GPa, shear modulus 59.8 GPa, Young's modulus 154 GPa, Poisson's ratio 0.29.", "Held at the hybrid's lattice and not its own, and with its atoms relaxed, r²SCAN gives a bulk modulus of 125 GPa and a shear modulus of 62.0 GPa."]}, "run_times": {"this_calculation": ["r²SCAN relaxation in a fixed cell for the elastic constants, 9 runs (24 atoms, 72 k-points): from 30 s (6 steps) to 1.7 min (7 steps) on 16 vCPUs, summing to 8.0 min.", "HSE06 relaxation in a fixed cell for the elastic constants, 8 runs (24 atoms, 12 k-points): from 2.1 min (5 steps) to 2.8 min (4 steps) on 16 vCPUs, summing to 20 min.", "r²SCAN single point for the elastic constants, 12 runs (24 atoms): from 5 s (12 k-points) to 28 s (72 k-points) on 4 vCPUs, summing to 2.7 min.", "r²SCAN single point for the elastic constants, 4 runs (24 atoms, 72 k-points): 7 to 15 s each on 16 vCPUs, summing to 44 s.", "Together these used 7.7 vCPU-hours."]}}